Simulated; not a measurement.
{"material": "Sn(100) on V₂C(111) (ζ-Fe₂N structure)", "family": "metal films on conducting carbides and nitrides", "design": {"metal": "Sn(100)", "substrate": "V2C(111)"}, "interface": "Sn(100) on V₂C(111) (ζ-Fe₂N structure)", "metal_structure": "β-tin", "model": "A clean film on a clean face, at 0 K. It is strained to a common cell with at least six of its atoms to a layer, and never to a smaller one or a multiple of that, even where the two lattices match, so it usually meets the face at many different sites. The work of adhesion is the work to part them, or twice the metal's surface energy if that is less. The contact angle follows from it by the Young–Dupré equation.", "method": "r²SCAN+rVV10 with PAW at 450 eV, in the DFT code. The learned potential PET-MAD searched for the face's reconstruction and the film's placing, and DFT relaxed the lowest that it found, with the ceramic's lower half held and the film's outer layers rigid. There is no dipole correction. Each material's crystal and surface energy, and an insulator's band edges, were calculated once beforehand, and aren't among this design's timed runs.", "check_against_measurements": {"summary": "The work of adhesion was compared with published wetting, mostly read at second hand (Samsonov 1980, Xiao 1996, Nicholas 1998, Frage 2002, and others). Nearly all is of liquid drops, whose works were divided by 0.78, the median ratio of the liquids' measured tensions to the calculated surface energies. Only six pairs on these crystals were scored, too few for a verdict. Changes between Ag, Cu, Co and Ni on TiN were 0.89 J/m² off, against 1.68 for predicting none. The one change of substrate was 2.7 J/m² off, against a single doubtful angle for Co on ZrN, so the least change is supported only for a change of metal. On TiN and TiC, Ag, Cu, Co and Sn came out 0.5 to 1.2 J/m² too high. Pairs that reacted in the laboratory or were disputed were left out, though some are allowed here, such as Co on TiC. The angle was not scored, and the height is unchecked. Those six are all on the rock salt structure. Two that were found later, Cu on Mo₂C and Ag on Ti₂SnC, were missed by 0.1 and 0.2 J/m². The second was calculated to wet fully, so its value is just twice silver's surface energy. The other structures are unchecked, as are films of Sb, Bi and compounds.", "properties": {"work of adhesion": {"bar": "missed, with an error in a change of 1.30 J/m² where at most 0.45 was allowed, on 4 independent changes where 8 were needed", "least_change_taken_as_resolved": "1.5 J/m²"}}}, "work_of_adhesion_J_per_m2": 1.19, "work_to_part_J_per_m2": 2.47, "work_to_part_before_sides_relax_J_per_m2": 2.87, "work_to_part_by_PET_MAD_J_per_m2": 1.97, "given_back_as_sides_relax_J_per_m2": {"film": 0.21, "ceramic": 0.19}, "contact_angle_degrees": 0, "metal_surface_energy_J_per_m2": 0.59, "ceramic_surface_energy_mean_of_both_faces_J_per_m2": 3.33, "first_layer_above_highest_ceramic_atom_angstrom": 1.63, "first_layer_to_nearest_ceramic_atom": {"Sn–V": {"least_angstrom": 2.66, "mean_angstrom": 2.77, "film_atoms": 10, "film_atoms_near_the_least": 10, "near_means_within_angstrom": 0.35}, "Sn–C": {"least_angstrom": 2.34, "mean_angstrom": 3.11, "film_atoms": 10, "film_atoms_near_the_least": 2, "near_means_within_angstrom": 0.35}}, "in_the_top_angstrom_of_a_cell_of_the_bare_face": "3 V and 2 C", "area_angstrom2": 89.2, "film_principal_strains": [0.0098, -0.0456], "angle_as_laid_between_film_shortest_in_plane_bond_and_face_shortest_repeat_degrees": 12.5, "k_mesh": [4, 2, 1], "crystals": ["V₂C is indexed in Pbcn, with a = 4.503 Å, b = 5.727 Å, c = 4.994 Å, as DFT relaxed it. It started from the Crystallography Open Database's entry 1533881, which PET-MAD relaxed first."], "structure_relaxed_by_PET_MAD": {"cell_angstrom": [[6.724, 0.0, 0.0], [0.693, 13.264, 0.0], [0.0, 0.0, 29.865]], "elements": ["V", "V", "V", "V", "V", "V", "C", "C", "C", "C", "V", "V", "V", "V", "C", "C", "C", "C", "V", "V", "V", "V", "V", "V", "V", "V", "V", "V", "V", "V", "C", "C", "C", "C", "V", "V", "V", "V", "C", "C", "C", "C", "V", "V", "V", "V", "V", "V", "V", "V", "V", "V", "V", "V", "C", "C", "C", "C", "V", "V", "V", "V", "C", "C", "C", "C", "V", "V", "V", "V", "V", "V", "Sn", "Sn", "Sn", "Sn", "Sn", "Sn", "Sn", "Sn", "Sn", "Sn", "Sn", "Sn", "Sn", "Sn", "Sn", "Sn", "Sn", "Sn", "Sn", "Sn", "Sn", "Sn", "Sn", "Sn", "Sn", "Sn", "Sn", "Sn", "Sn", "Sn", "Sn", "Sn", "Sn", "Sn", "Sn", "Sn", "Sn", "Sn", "Sn", "Sn"], "positions_angstrom": [[2.548, 0.775, 5.5], [6.256, 7.407, 5.5], [5.268, 0.414, 6.039], [2.252, 7.047, 6.039], [4.353, 5.203, 6.28], [1.338, 11.836, 6.28], [2.402, 5.074, 6.149], [6.11, 11.706, 6.149], [3.93, 1.931, 6.113], [0.915, 8.563, 6.113], [0.477, 4.966, 6.545], [4.186, 11.598, 6.545], [2.511, 3.2, 6.836], [6.22, 9.832, 6.836], [0.526, 3.021, 6.844], [4.234, 9.653, 6.844], [5.784, 6.359, 6.992], [2.768, 12.991, 6.992], [5.3, 2.971, 7.198], [2.284, 9.604, 7.198], [0.631, 1.109, 7.429], [4.34, 7.741, 7.429], [3.469, 0.838, 7.928], [0.453, 7.47, 7.928], [2.506, 5.711, 8.219], [6.215, 12.343, 8.219], [5.359, 5.434, 8.692], [2.343, 12.066, 8.692], [0.711, 3.531, 8.929], [4.42, 10.163, 8.929], [5.45, 3.458, 9.151], [2.435, 10.09, 9.151], [0.234, 0.142, 9.151], [3.943, 6.774, 9.151], [3.465, 3.301, 9.323], [7.174, 9.933, 9.323], [5.57, 1.537, 9.689], [2.559, 8.17, 9.701], [2.085, 4.667, 9.902], [5.797, 11.309, 9.878], [3.594, 1.363, 9.879], [0.584, 7.99, 9.889], [1.618, 1.277, 10.098], [5.329, 7.902, 10.118], [0.695, 6.02, 10.396], [4.402, 12.661, 10.379], [3.493, 5.769, 10.83], [7.217, 12.391, 10.808], [5.535, 4.032, 11.091], [2.543, 10.695, 11.083], [1.674, 3.732, 11.648], [5.382, 10.36, 11.581], [3.692, 1.847, 11.828], [0.7, 8.469, 11.853], [6.945, 5.079, 12.095], [3.948, 11.731, 12.082], [1.731, 1.785, 12.095], [5.455, 8.424, 12.119], [6.492, 1.618, 12.228], [3.486, 8.236, 12.3], [5.52, 6.48, 12.568], [2.542, 13.129, 12.625], [5.019, 2.943, 12.751], [2.066, 9.645, 12.732], [3.562, 6.339, 12.848], [7.307, 12.993, 12.804], [1.594, 6.218, 13.059], [5.362, 12.854, 12.969], [3.705, 4.389, 13.192], [0.661, 11.031, 13.134], [6.353, 4.018, 13.646], [3.52, 10.624, 13.639], [10.65, 14.068, 15.054], [12.154, 16.98, 15.828], [7.068, 19.513, 15.382], [8.764, 22.004, 14.758], [8.725, 11.842, 15.577], [6.992, 14.426, 15.109], [9.195, 16.627, 15.133], [10.247, 19.405, 15.668], [11.896, 21.848, 15.344], [13.1, 24.58, 15.395], [5.858, 11.731, 18.332], [7.358, 14.371, 18.403], [8.856, 17.001, 18.229], [10.332, 19.687, 18.562], [11.84, 22.302, 18.364], [10.363, 13.76, 18.15], [11.778, 16.352, 18.61], [6.66, 19.081, 18.378], [8.109, 21.764, 18.516], [9.587, 24.357, 18.458], [10.761, 14.456, 21.431], [12.244, 17.109, 21.431], [7.003, 19.762, 21.431], [8.487, 22.415, 21.431], [9.277, 11.804, 21.431], [7.028, 13.793, 21.431], [8.511, 16.446, 21.431], [9.995, 19.099, 21.431], [11.478, 21.752, 21.431], [12.962, 24.405, 21.431], [5.915, 11.804, 24.365], [7.398, 14.456, 24.365], [8.882, 17.109, 24.365], [10.366, 19.762, 24.365], [11.849, 22.415, 24.365], [10.39, 13.793, 24.365], [11.874, 16.446, 24.365], [6.633, 19.099, 24.365], [8.116, 21.752, 24.365], [9.6, 24.405, 24.365]]}, "structure_relaxed_by_DFT": {"cell_angstrom": [[6.724, 0.0, 0.0], [0.693, 13.264, 0.0], [0.0, 0.0, 29.865]], "elements": ["V", "V", "V", "V", "V", "V", "C", "C", "C", "C", "V", "V", "V", "V", "C", "C", "C", "C", "V", "V", "V", "V", "V", "V", "V", "V", "V", "V", "V", "V", "C", "C", "C", "C", "V", "V", "V", "V", "C", "C", "C", "C", "V", "V", "V", "V", "V", "V", "V", "V", "V", "V", "V", "V", "C", "C", "C", "C", "V", "V", "V", "V", "C", "C", "C", "C", "V", "V", "V", "V", "V", "V", "Sn", "Sn", "Sn", "Sn", "Sn", "Sn", "Sn", "Sn", "Sn", "Sn", "Sn", "Sn", "Sn", "Sn", "Sn", "Sn", "Sn", "Sn", "Sn", "Sn", "Sn", "Sn", "Sn", "Sn", "Sn", "Sn", "Sn", "Sn", "Sn", "Sn", "Sn", "Sn", "Sn", "Sn", "Sn", "Sn", "Sn", "Sn", "Sn", "Sn"], "positions_angstrom": [[2.548, 0.775, 5.5], [6.256, 7.407, 5.5], [5.268, 0.414, 6.039], [2.252, 7.047, 6.039], [4.353, 5.203, 6.28], [1.338, 11.836, 6.28], [2.402, 5.074, 6.149], [6.11, 11.706, 6.149], [3.93, 1.931, 6.113], [0.915, 8.563, 6.113], [0.477, 4.966, 6.545], [4.186, 11.598, 6.545], [2.511, 3.2, 6.836], [6.22, 9.832, 6.836], [0.526, 3.021, 6.844], [4.234, 9.653, 6.844], [5.784, 6.359, 6.992], [2.768, 12.991, 6.992], [5.3, 2.971, 7.198], [2.284, 9.604, 7.198], [0.631, 1.109, 7.429], [4.34, 7.741, 7.429], [3.469, 0.838, 7.928], [0.453, 7.47, 7.928], [2.506, 5.711, 8.219], [6.215, 12.343, 8.219], [5.359, 5.434, 8.692], [2.343, 12.066, 8.692], [0.711, 3.531, 8.929], [4.42, 10.163, 8.929], [5.45, 3.458, 9.151], [2.435, 10.09, 9.151], [0.234, 0.142, 9.151], [3.943, 6.774, 9.151], [3.465, 3.301, 9.323], [7.174, 9.933, 9.323], [5.572, 1.533, 9.68], [2.565, 8.17, 9.696], [2.088, 4.674, 9.898], [5.799, 11.319, 9.871], [3.6, 1.377, 9.876], [0.594, 8.006, 9.887], [1.616, 1.297, 10.053], [5.33, 7.916, 10.08], [0.689, 6.035, 10.369], [4.391, 12.664, 10.347], [3.517, 5.753, 10.808], [7.242, 12.37, 10.783], [5.561, 4.05, 11.062], [2.544, 10.687, 11.071], [1.663, 3.723, 11.626], [5.38, 10.345, 11.557], [3.683, 1.829, 11.821], [0.707, 8.472, 11.847], [6.945, 5.078, 12.082], [3.935, 11.723, 12.054], [1.723, 1.77, 12.086], [5.473, 8.43, 12.123], [6.484, 1.605, 12.186], [3.511, 8.24, 12.256], [5.534, 6.492, 12.54], [2.534, 13.141, 12.619], [5.027, 2.925, 12.692], [2.087, 9.617, 12.74], [3.585, 6.355, 12.835], [7.313, 12.994, 12.777], [1.605, 6.186, 13.032], [5.37, 12.823, 12.885], [3.745, 4.382, 13.091], [0.694, 11.041, 13.087], [6.348, 3.969, 13.597], [3.512, 10.617, 13.597], [10.755, 14.144, 14.898], [12.189, 16.967, 15.757], [7.062, 19.49, 15.269], [8.722, 22.054, 14.782], [8.813, 11.902, 15.487], [7.196, 14.44, 14.984], [9.243, 16.749, 15.004], [10.309, 19.456, 15.579], [11.906, 21.854, 15.207], [13.106, 24.607, 15.271], [5.942, 11.83, 18.184], [7.442, 14.47, 18.175], [8.938, 17.099, 18.064], [10.416, 19.793, 18.455], [11.928, 22.384, 18.183], [10.378, 13.724, 18.003], [11.794, 16.301, 18.486], [6.682, 19.07, 18.254], [8.152, 21.75, 18.269], [9.604, 24.315, 18.35], [10.761, 14.476, 21.266], [12.245, 17.129, 21.266], [7.004, 19.782, 21.266], [8.487, 22.435, 21.266], [9.278, 11.823, 21.266], [7.028, 13.813, 21.266], [8.512, 16.466, 21.266], [9.995, 19.119, 21.266], [11.479, 21.772, 21.266], [12.962, 24.424, 21.266], [5.915, 11.823, 24.2], [7.399, 14.476, 24.2], [8.882, 17.129, 24.2], [10.366, 19.782, 24.2], [11.85, 22.435, 24.2], [10.39, 13.813, 24.2], [11.874, 16.466, 24.2], [6.633, 19.119, 24.2], [8.117, 21.772, 24.2], [9.6, 24.424, 24.2]]}, "work_of_adhesion_is_capped": "The calculated work to part is larger than the metal's own work of cohesion, so the work of adhesion is the latter. The work to part is the interface's, and a margin of under about 0.1 J/m² doesn't settle which would break first.", "run_times": ["search of a film's placings with PET-MAD (112 atoms): 47 s on 16 vCPUs (AMD EPYC).", "r²SCAN+rVV10 relaxation of a slab, 5 runs (40 to 112 atoms): 82 to 1,208 s each on 16 vCPUs (AMD EPYC, Intel Xeon)."]}